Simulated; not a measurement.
{"formula": "La12Ni5Bi", "space_group": "Immm", "property": "plasma frequency and Fermi velocity", "method": {"name": "r²SCAN", "program": "The DFT code and BoltzTraP2 26.3.1", "known_error": "In our tests on 28 metals, its plasma frequencies missed the measured ones by 13% in the median and were mostly too high, most of all in the magnets Fe and FeSn, at 1.7 and 2.6 times the measured."}, "notes": ["BoltzTraP2 interpolated the bands from 3736 irreducible k-points. The sums over the Fermi surface are at 300 K, without spin–orbit coupling. The plasma frequency is Drude's, unscreened. All electrons are taken to have one mean free path λ, which isn't calculated. Correlations that make electrons heavier are left out."], "structure": {"cell": {"a": 9.743, "b": 10.147, "c": 10.685}, "sites": [["La", "8l", 0, 0.1864, 0.1919], ["La", "8m", 0.3154, 0, 0.325], ["La", "8n", 0.3091, 0.1775, 0], ["Ni", "2a", 0, 0, 0], ["Ni", "4g", 0, 0.3682, 0], ["Ni", "4j", 0.5, 0, 0.124], ["Bi", "2c", 0.5, 0.5, 0]], "relaxed_in": "r²SCAN", "starting_structure": "a calculated one from the Alexandria database"}, "values": {"plasma_frequency_eV": 1.97, "rms_fermi_velocity_1e5_m_per_s": 2.16, "resistivity_times_mean_free_path_1e-16_ohm_m2": 29.4, "lowest_plasma_frequency_eV": 1.8, "highest_plasma_frequency_eV": 2.07, "resistivity_times_mean_free_path_along_best_axis_1e-16_ohm_m2": 25.9, "resistivity_times_mean_free_path_along_worst_axis_1e-16_ohm_m2": 35.6}, "ground_state": {"method": "r²SCAN", "program": "dft", "energy_above_hull_meV_per_atom": 16, "magnetic_order": "none"}, "notes_on_the_results": {"notes": ["The plasma frequency is 2.07 eV along a, 2.03 along c and 1.80 along b, with a root mean square of 1.97. On their own k-mesh, these sums have 0.94 states per eV and atom at the Fermi level.", "The resistivity times λ is 25.9 × 10⁻¹⁶ Ω m² along a, 28.3 along c and 35.6 along b, with a harmonic mean of 29.4."]}, "run_times": {"this_property": ["r²SCAN single point with band energies, 16 runs (18 atoms, 96 k-points): from 28 s (bands at 38 k-points) to 6.1 min (bands at 747 k-points) on 16 vCPUs, summing to 30 min.", "BoltzTraP2, band interpolation and Boltzmann transport, 5 runs (18 atoms): from 3 s (11 bands, 38 irreducible k-points) to 11 s (12 bands, 1,245 irreducible k-points) on 4 vCPUs (Intel Xeon), summing to 23 s.", "BoltzTraP2, band interpolation and Boltzmann transport (18 atoms, 12 bands, 3,736 irreducible k-points): 62 s on 32 vCPUs (AMD EPYC).", "Together these used 8.5 vCPU-hours."]}}